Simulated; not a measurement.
{"formula": "RbFeF3", "space_group": "Cmmm", "property": "relaxed structure and formation energy", "method": {"name": "r²SCAN+U (U = 2.5 eV on Fe)", "program": "dft", "known_error": "On oxides and halides with a U in our tests, it missed measured formation enthalpies by 0.03 eV per atom and volumes by 1% on average. Its competing phases and elements may have used any of our builds. Put on one zero, their energies agreed within 0.13 meV per atom in nine of ten, but about one magnetic run in fifty ended in another state."}, "notes": ["A learned potential took the relaxation's first steps, and DFT finished it. No distortion of lower symmetry was looked for, except any that an order of spins or orbitals brings, so the crystal may be unstable against one.", "The hull is built from a list of measured and predicted phases of these elements, in the same method. Most of those were relaxed by a learned potential and then loosely by DFT, which in a few left the potential's cell as it was.", "The energies of the metals with a U, and of O₂, F₂ and Cl₂, each have a shift that is fitted to measured formation enthalpies.", "In our tests on fluorides of Cr and Co, the method favoured the metal's higher valence by about 0.2 eV per metal atom, which bears on the energy above the hull.", "A label such as F1 counts that element's sites, in the structure's order.", "The formation energy is relative to bcc Rb, Fe's fitted energy and F₂'s fitted energy.", "Its gap is called direct or indirect in the zone of the magnetic cell, which is twice as large as the crystal's primitive cell and folds its bands.", "In our tests on five chlorides and bromides, the gap in r²SCAN with a U was up to 1.5 eV too narrow. We have tested no fluoride, whose gap may be several eV too narrow.", "r²SCAN+U can choose the wrong magnetic order, or give one to a crystal that really has none.", "With a U, an order of the d orbitals can distort a crystal far more than it really does."], "caution": "Some of these results are doubtful; see the notes after them.", "values": {"formation_energy_eV_per_atom": -2.781, "energy_above_hull_meV_per_atom": 6, "band_gap_eV": 3.36, "gap_is_direct": true, "least_direct_gap_eV": 3.36, "density_g_per_cm3": 4.54, "volume_Å3_per_atom": 14.52, "magnetic_order": "antiferromagnetic", "kind_of_order_is_decided_in_this_method": true, "net_moment_μB_per_formula_unit": 0.0, "dimensions_of_bonding": 3, "is_polar": false, "nearest_neighbours_Å": {"Fe–F": 2.07, "Rb–F": 2.88}, "neighbours": {"Rb": "12 F (2 at 2.88, 8 at 2.96 and 2 at 2.98 Å) [RbF₁₂ cuboctahedron]", "Fe": "6 F (4 at 2.07 and 2 at 2.11 Å) [FeF₆ octahedron]", "F1": "2 Fe at 2.11 Å (180° apart) and 4 Rb (2 at 2.88 and 2 at 2.98 Å)", "F2": "2 Fe at 2.07 Å (180° apart) and 4 Rb at 2.96 Å"}, "shortest_distances_of_other_pairs_Å": {"Rb–Fe": 3.58}, "lowest_mixture_of_other_formulas": [{"formula": "Rb2FeF4", "space_group": "I4/mmm", "share_of_atoms": 0.7, "formation_energy_eV_per_atom": -2.833, "structure_is_from": "the Materials Project"}, {"formula": "FeF2", "space_group": "P4_2/mnm", "share_of_atoms": 0.3, "formation_energy_eV_per_atom": -2.537, "structure_is_from": "the Materials Project"}], "energy_above_that_mixture_meV_per_atom": -36}, "measured": ["The measured Néel temperature is 102 K, by magnetisation and Mössbauer spectroscopy (Wertheim et al., Journal of Applied Physics, 1968).", "Measured on RbFeF3 (phase not stated): saturation moment per atom 0.103 μB (1.46 K, weak spontaneous moment)."], "structure": {"cell": {"a": 5.769, "b": 5.952, "c": 4.228}, "sites": [["Rb", "2a", 0, 0, 0], ["Fe", "2c", 0.5, 0, 0.5], ["F", "2b", 0.5, 0, 0], ["F", "4f", 0.25, 0.25, 0.5]], "relaxed_in": "r²SCAN+U (U = 2.5 eV on Fe)", "before_relaxation": {"source": "a calculated one from the Materials Project", "space_group": "Pm-3m", "cell": {"a": 4.221}, "sites": [["Rb", "1a", 0, 0, 0], ["Fe", "1b", 0.5, 0.5, 0.5], ["F", "3c", 0, 0.5, 0.5]]}}, "notes_on_the_results": {"notes": ["The crystal's relaxation began in space group Pm-3m with 5 atoms in the primitive cell, and didn't keep that symmetry.", "Through its 6 F, Fe shares corners with 6 Fe (Fe–F–Fe 180°). That count leaves out Rb.", "The crystal lies 6 meV per atom above another structure of this formula, one built by analogy in space group I4/mcm. That structure has a formation energy of −2.786 eV per atom and 14.6 Å³ per atom, and is listed with 10 atoms in its primitive cell. On its own mesh of k-points, that structure's gap is 3.5 eV in r²SCAN+U (a full calculation may find another magnetic order, and a gap that differs by about 1 eV).", "Occupations of the d shells' natural orbitals, out of 1 for each spin, with U = 2.5 eV on Fe: Fe, majority 1.00 × 3, 0.99 × 2 and minority 1.00, 0.09, 0.07, 0.03 × 2.", "The electrons with a U may settle in several states, and this is the lowest that a search found in this cell. The orbitals with a U have less symmetry than the starting structure, and the atoms were free to follow."]}, "run_times": {"relaxation_and_ground_state": ["r²SCAN+U single point, 3 runs (5 atoms, 128 k-points, spin-polarised): 3 to 7 s each on 4 vCPUs, summing to 15 s.", "r²SCAN+U search for the lowest filling of the orbitals, 3 runs (spin-polarised, light settings): from 8 s (10 atoms, 16 k-points) to 19 s (5 atoms, 32 k-points) on 4 vCPUs, summing to 39 s.", "r²SCAN+U single point, 6 runs (spin-polarised): from 4 s (10 atoms, 48 k-points, light settings) to 12 s (5 atoms, 128 k-points) on 4 vCPUs, summing to 39 s.", "r²SCAN+U relaxation, 4 runs (5 atoms, spin-polarised): from 4 s (128 k-points, 5 steps) to 10 s (600 k-points, 2 steps) on 4 vCPUs, summing to 31 s.", "r²SCAN+U relaxation (10 atoms, 300 k-points, spin-polarised, 4 steps): 4 s on one H100 GPU.", "r²SCAN+U single point, 8 runs (light settings): from 5 s (5 atoms, 128 k-points) to 14 s (20 atoms, 32 k-points, spin-polarised) on 4 vCPUs (AMD EPYC), summing to 73 s.", "r²SCAN+U single point with band energies (10 atoms, 300 k-points, bands at 92 k-points, spin-polarised): 17 s on 4 vCPUs (Intel Xeon 6975P-C).", "r²SCAN+U single point with band energies (10 atoms, 300 k-points, bands at 13 k-points, spin-polarised): 3 s on one H100 GPU.", "Together these used 14 vCPU-minutes and 7 s of an H100."]}}